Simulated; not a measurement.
{"formula": "RhSbS", "space_group": "Pca2_1", "property": "refractive index and optical absorption", "method": {"name": "r²SCAN by independent particles, moved to HSE06's gap, without excitons, local fields, phonons or spin–orbit coupling", "program": "dft", "known_error": "In our tests on 54 crystals with direct gaps over 1.2 eV, it missed the refractive index measured below the gap by 3% on average, while Abbe numbers were about a quarter too high, and absorption near the edge was often only half the measured."}, "notes": ["If p, d or f levels of Sb form a band edge, spin–orbit coupling mixes them, which can brighten a weak or forbidden transition, though not one that parity forbids.", "The onsets share the error of HSE06's gap. In our tests on 13 compounds of Ru, Rh or Os without moments, to which it gave under 2.3 eV, HSE06's gap was always wider than the measured one, by 0.35 eV on average.", "Coordinates of k are in the reciprocal axes of the conventional cell."], "caution": "Some of these results are doubtful; see the notes after them.", "structure": {"cell": {"a": 6.078, "b": 6.065, "c": 6.073}, "sites": [["Rh", "4a", 0.0073, 0.2353, 0], ["Sb", "4a", 0.1169, 0.6349, 0.1149], ["S", "4a", 0.1198, 0.1276, 0.3791]], "relaxed_in": "r²SCAN", "starting_structure": "a calculated one from the Alexandria database"}, "values": {"refractive_index_at_long_wavelengths": 3.93, "electronic_permittivity": 15.4, "refractive_index_at_589_nm": 5.24, "refractive_index_at_589_nm_by_polarisation": {"along a": 5.25, "along b": 5.22, "along c": 5.25}, "birefringence_at_long_wavelengths": 0.016, "birefringence_at_589_nm": 0.036, "abbe_number": null, "onset_of_direct_absorption_at_1_per_μm_eV": 1.85, "onset_above_band_gap_eV": 0.33, "onset_of_direct_absorption_at_10_per_μm_eV": 2.0, "direct_absorption_at_589_nm_per_μm": 16, "efficiency_of_an_ideal_solar_cell_0.5_μm_thick_by_direct_absorption_percent": 20.5}, "ground_state": {"method": "r²SCAN", "program": "dft", "energy_above_hull_meV_per_atom": 0, "magnetic_order": "none"}, "notes_on_the_results": {"notes": ["Every transition is moved up by 0.42 eV, which makes the least direct gap 1.82 eV, as in HSE06. The band gap in HSE06 is 1.52 eV, and without phonons nothing is absorbed between the two.", "The transition across r²SCAN's least direct gap, at a point near k = (0, 0.2, 0), is weak: its Kane energy 2|p|²/m is 0.09 eV, as a mean over polarisations (0.27 along a, 0.00 along b and 0.00 along c). The first transition at that point whose mean Kane energy is 1 eV or more lies 1.72 eV higher.", "The polarisations' onsets lie close together: their spread, from where one reaches 1 per μm to where all do, is 0.06 eV.", "Up to 9 eV, the mean ε₂, smoothed by 0.1 eV, has a peak of 28 at 2.9 eV.", "Light of 589 nm lies above the direct gap, so the index there is the real part of a complex one, which we haven't tested and which can change fast with the wavelength. The mean index rises by 0.3629 from 656 to 486 nm, for an Abbe number of 11.7, which doesn't count, since the crystal absorbs at or near those wavelengths.", "Sunlight (AM1.5G) offers 28.5 mA/cm² above the band gap of 1.52 eV, of which a film 500 nm thick on a mirror, with no reflection at its front, absorbs 18.5 by direct transitions. With only the radiative loss of a perfect absorber with that gap, a film's efficiency would be 20.5%. With so indirect a gap a real film also absorbs with a phonon's help, as silicon does, and could be far more efficient.", "Spin–orbit coupling, which is left out, narrows the least direct gap by 0.08 eV, and may move the onsets by as much.", "The remaining notes are on the crystal's structure and ground state.", "Without spin–orbit coupling, a narrow gap in r²SCAN of a compound of Sb, Te, Hg or Tl can be too wide as well as too narrow."]}, "run_times": {"this_property": ["HSE06 single point with band energies (12 atoms, 5×5×5 k-mesh, bands at 8 k-points): 64 s on 16 vCPUs (AMD EPYC).", "r²SCAN single point with independent-particle optics (12 atoms, 96 k-points, 48-point k-mesh for the optics, 141 bands, k·p interpolation between the k-points): 83 s on 4 vCPUs (AMD EPYC).", "r²SCAN single point with independent-particle optics (12 atoms, 96 k-points, 1 k-point for the optics, 37 empty bands): 33 s on 4 vCPUs (AMD EPYC).", "Together these used 25 vCPU-minutes."]}}